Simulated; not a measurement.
{"formula": "K2CaThS4", "space_group": "P2/m", "property": "relaxed structure and formation energy", "method": {"name": "r²SCAN+rVV10", "program": "our DFT code"}, "notes": ["A learned potential took the relaxation's first steps, and DFT finished it. No distortion of lower symmetry was looked for, except any that an order of spins or orbitals brings, so the crystal may be unstable against one.", "The values with spin–orbit coupling rest on a further run, with no atom moved. All the others leave it out. In our tests on ThN and ThTe, the coupling raised the formation energy by 0.01 eV per atom in our DFT code, but by 0.06 and 0.03 in VASP.", "The hull is built from a list of measured and predicted phases of these elements, in the same method. Most of those were relaxed by a learned potential and then loosely by DFT, which in a few left the potential's cell as it was.", "In our tests the cohesive energies of Th to Cm missed by up to 1 eV per atom.", "A label such as K1 counts that element's sites, in the structure's order.", "The formation energy is relative to bcc K, fcc Ca, fcc Th and orthorhombic S₈.", "Our list of phases has no other structure of this formula, so none was compared.", "Thorium has no stable isotope, so this crystal is radioactive.", "The gap in r²SCAN+rVV10 is typically 20 to 30% too narrow, by our tests."], "values": {"formation_energy_eV_per_atom": -2.1, "energy_above_hull_meV_per_atom": 10, "cohesive_energy_eV_per_atom": 4.94, "band_gap_eV": 2.72, "gap_is_direct": false, "least_direct_gap_eV": 2.77, "density_g_per_cm3": 3.66, "volume_Å3_per_atom": 27.11, "magnetic_order": "none", "formation_energy_with_spin_orbit_eV_per_atom": -2.1, "band_gap_with_spin_orbit_eV": 2.71, "least_direct_gap_with_spin_orbit_eV": 2.74, "dimensions_of_bonding": 3, "is_polar": false, "nearest_neighbours_Å": {"Th–S": 2.76, "Ca–S": 2.86, "K–S": 3.15}, "neighbours": {"K1": "6 S (4 at 3.22 and 2 at 3.25 Å) [KS₆ octahedron, angles 81 to 99°]", "K2": "6 S (2 at 3.15 and 4 at 3.19 Å) [KS₆ octahedron, angles 79 to 101°]", "Ca": "6 S (4 at 2.86 and 2 at 2.87 Å) [CaS₆ octahedron, angles 85 to 95°]", "Th": "6 S (2 at 2.76 and 4 at 2.83 Å) [ThS₆ octahedron, angles 84 to 96°]", "S1": "1 Th at 2.76 Å, 2 Ca at 2.86 Å and 3 K (2 at 3.19 and 1 at 3.25 Å)", "S2": "2 Th at 2.83 Å, 1 Ca at 2.87 Å and 3 K (1 at 3.15 and 2 at 3.22 Å)"}, "lowest_mixture_of_other_formulas": [{"formula": "K2ThS3", "space_group": "C2/m", "share_of_atoms": 0.75, "formation_energy_eV_per_atom": -1.986, "structure_is_from": "Alexandria"}, {"formula": "CaS", "space_group": "Fm-3m", "share_of_atoms": 0.25, "formation_energy_eV_per_atom": -2.485, "structure_is_from": "the Materials Project"}], "energy_above_that_mixture_meV_per_atom": 10}, "structure": {"cell": {"a": 7.136, "b": 4.186, "c": 7.645, "beta": 108.24}, "sites": [["K", "1a", 0, 0, 0], ["K", "1e", 0.5, 0.5, 0], ["Ca", "1f", 0, 0.5, 0.5], ["Th", "1g", 0.5, 0, 0.5], ["S", "2m", 0.2451, 0, 0.7065], ["S", "2n", 0.2703, 0.5, 0.2907]], "relaxed_in": "r²SCAN+rVV10", "before_relaxation": {"source": "a calculated one from the Alexandria database", "space_group": "P2/m", "cell": {"a": 7.202, "b": 4.219, "c": 7.744, "beta": 108.22}, "sites": [["K", "1a", 0, 0, 0], ["K", "1e", 0.5, 0.5, 0], ["Ca", "1f", 0, 0.5, 0.5], ["Th", "1g", 0.5, 0, 0.5], ["S", "2m", 0.2454, 0, 0.7033], ["S", "2n", 0.2734, 0.5, 0.2941]]}}, "notes_on_the_results": {"notes": ["Through its 6 S, Ca shares edges with 2 Ca and 4 Th. Through its 6 S, Th shares edges with 4 Ca and 2 Th. That count leaves out K.", "No moments survive from a start with parallel spins.", "The band gap is indirect, from the zone-boundary point k = (0.5, 0, −0.5) to Γ. The least direct gap lies at Γ. Here k is in the reciprocal axes of the conventional cell."], "on_the_method": {"known_error": "On compounds with a large volume per atom in our tests, it missed measured formation enthalpies by 0.06 eV per atom and volumes by 1.7% on average. Its competing phases and elements may have used any of our builds. Put on one zero, their energies agreed within 0.13 meV per atom in nine of ten, but about one magnetic run in fifty ended in another state."}}, "run_times": {"relaxation_and_ground_state": ["The learned potential PET-MAD, first guess at the structure, which DFT may not use (8 atoms): 10 s on 4 vCPUs (AMD EPYC).", "Our DFT code, r²SCAN+rVV10 single point, 3 runs (8 atoms): from 10 s (32 k-points) to 20 s (180 k-points) on 4 vCPUs (Intel Xeon), summing to 43 s.", "Our DFT code, r²SCAN+rVV10 relaxation (8 atoms, 48 k-points, 5 steps): 20 s on 4 vCPUs (Intel Xeon).", "Our DFT code, r²SCAN+rVV10 single point with band energies (8 atoms, 48 k-points, bands at 112 k-points): 8 s on 16 vCPUs (Intel Xeon).", "Our DFT code, r²SCAN+rVV10 single point with band energies (8 atoms, 48 k-points, bands at 10 k-points): 8 s on 4 vCPUs (Intel Xeon).", "Our DFT code, r²SCAN+rVV10+SOC single point with band energies (8 atoms, 32 k-points, bands at 12 k-points): 11 s on 16 vCPUs (Intel Xeon).", "Together these used 10 vCPU-minutes."]}}